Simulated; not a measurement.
{"formula": "Rb6CaBr8", "space_group": "R-3", "property": "spin–orbit splittings at the band edges", "method": {"name": "r²SCAN with spin–orbit coupling", "program": "dft", "known_error": "In our tests on 11 semiconductors with no atom heavier than tellurium, r²SCAN's split-off energies were typically 5% under the measured ones (in Carrier and Wei, arXiv:cond-mat/0403409), while its gaps are usually too narrow, and its spin splittings have had only one test against measurement (Sakano et al., arXiv:1205.3005)."}, "notes": ["The bands, and so the gap, were made self-consistent with spin–orbit coupling, with no atom moved.", "The crystal has an inversion, which with time reversal keeps every level twofold, so no band's spins are split.", "The remaining notes are on the crystal's structure and ground state.", "The gap of a halide in r²SCAN+rVV10 is typically 25 to 35% too narrow, by our tests."], "structure": {"cell": {"a": 9.901, "c": 19.779}, "sites": [["Rb", "18f", 0.0172, 0.4071, 0.9193], ["Ca", "3a", 0, 0, 0], ["Br", "6c", 0, 0, 0.3436], ["Br", "18f", 0.0084, 0.2458, 0.0832]], "relaxed_in": "r²SCAN+rVV10", "starting_structure": "a calculated one from the Alexandria database"}, "values": {"r²SCAN_gap_without_the_coupling_eV": 4.86, "r²SCAN_gap_with_the_coupling_eV": 4.71, "valence_top_at": "Γ", "conduction_bottom_at": "Γ", "valence_spin_splitting_meV": 0, "valence_spin_splitting_coefficient_α_eV_Å": 0, "conduction_spin_splitting_meV": 0, "conduction_spin_splitting_coefficient_α_eV_Å": 0}, "ground_state": {"method": "r²SCAN+rVV10", "program": "dft", "energy_above_hull_meV_per_atom": 26, "magnetic_order": "none"}, "notes_on_the_results": {"notes": ["Without the coupling, neither edge is a threefold level that lies clear of the other bands, so no split-off energy is given."]}, "run_times": {"this_property": ["r²SCAN single point, 2 runs (15 atoms): 12 s (3×3×3 k-mesh) and 27 s (80 k-points) on 4 vCPUs (Intel Xeon).", "r²SCAN single point with band energies (15 atoms, 3×3×3 k-mesh, bands at 44 k-points): 8 s on 16 vCPUs (AMD EPYC).", "r²SCAN single point with band energies (15 atoms, 3×3×3 k-mesh, bands at 18 k-points): 26 s on 4 vCPUs (Intel Xeon).", "r²SCAN+SOC single point with band energies (15 atoms, 3×3×3 k-mesh, with a search for the band edges over many further k-points): 17 s on 16 vCPUs (Intel Xeon).", "Together these used 11 vCPU-minutes."]}}